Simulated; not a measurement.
{"formula": "La2Mg3Ru2", "space_group": "C2/m", "property": "electric field gradients and quadrupole couplings", "method": {"name": "r²SCAN", "program": "dft", "known_error": "In our tests on 74 crystals, 83 quadrupole couplings of various elements lay typically 10% from the measured ones, and within 25% four times in five, though small ones can be far off."}, "notes": ["The gradients are for atoms at rest. Vzz is the tensor's principal value of largest size. A coupling is the size of eQVzz/h, for the isotope's tabulated quadrupole moment Q (Stone, IAEA, INDC(NDS)-0833, 2021). A site's number counts its element's sites in the structure's order."], "caution": "Some of these results are doubtful; see the notes after them.", "structure": {"cell": {"a": 10.429, "b": 4.538, "c": 7.069, "beta": 99.53}, "sites": [["La", "4i", 0.3682, 0, 0.6399], ["Mg", "2a", 0, 0, 0], ["Mg", "4i", 0.3234, 0, 0.1365], ["Ru", "4i", 0.0774, 0, 0.6464]], "relaxed_in": "r²SCAN", "starting_structure": "a calculated one from the Alexandria database"}, "values": {"sites": {"La": {"Vzz_1e21_V_per_m2": 5.5, "asymmetry": 0.36, "Vzz_axis": "at 84° to its shortest bond (to Ru)", "isotope": "139La", "quadrupole_coupling_size_MHz": 27.4, "highest_NQR_line_MHz": 5.79}, "Mg1": {"Vzz_1e21_V_per_m2": -2.39, "asymmetry": 0.22, "isotope": "25Mg", "quadrupole_coupling_size_MHz": 11.5, "highest_NQR_line_MHz": 3.41}, "Mg2": {"Vzz_1e21_V_per_m2": -1.32, "asymmetry": 0.75, "isotope": "25Mg", "quadrupole_coupling_size_MHz": 6.35, "highest_NQR_line_MHz": 1.75}, "Ru": {"Vzz_1e21_V_per_m2": 4.58, "asymmetry": 0.17, "isotope": "101Ru", "quadrupole_coupling_size_MHz": 50.9, "highest_NQR_line_MHz": 15.2}}}, "ground_state": {"method": "r²SCAN", "program": "dft", "energy_above_hull_meV_per_atom": 73, "magnetic_order": "none"}, "notes_on_the_results": {"notes": ["At Mg1, Mg2 and Ru, a coarser mesh of k-points may change the gradient by up to a quarter, or by 0.04 × 10²¹ V/m² where it is small.", "The remaining notes are on the crystal's structure and ground state.", "Started from a learned potential's guess instead, DFT relaxes the crystal into another form, with space group C2/m and 22.77 Å³ per atom, which is 10 meV per atom lower, and which the energy above the hull doesn't count."]}, "run_times": {"this_property": ["r²SCAN single point with electric field gradients, 2 runs (7 atoms): 16 s (1,296 k-points) and 27 s (2,592 k-points) on 16 vCPUs (AMD EPYC)."]}}